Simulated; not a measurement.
{"property": "adsorption energy", "adsorbate": "BF3", "adsorbate_name": "boron trifluoride", "adsorbate_formula": "BF3", "surface": "bare Cu(100)", "definition": "The energy of the slab with one adsorbate, less those of the relaxed clean slab and the free adsorbate, so that a negative one means binding. It has no zero-point, thermal or spin–orbit term.", "method": "Plane-wave PAW DFT, with a dipole correction and Gaussian smearing of 0.2 eV, extrapolated to none. r²SCAN+rVV10 relaxed the slabs at a cutoff of 570 eV with a shifted 2×2 mesh, and their energies are single points with a shifted 4×4 mesh. rev-vdW-DF2 and vdW-DF2 each relaxed the lowest structure and its references again, with no search of its own (so a looser form may be lower in it) and with the slab scaled to its own lattice, at 510 eV (570 for vdW-DF2). The free adsorbate is in a box, at Γ with 0.01 eV of smearing. The DFT code's cutoffs are the middle of a smooth edge, and its single points have its search for lower electronic states. The slab's runs have no spin.", "slab": "The slab was cut from the bulk crystal, with 4 atomic layers. The lowest 2 are held at the bulk's places. Its cell has 64 Cu, and one adsorbate on one side, which is 0.99 per nm².", "search": "The learned potential PET-MAD with D3 and another learned potential proposed poses from 208 starts and 48 further moves. DFT took a few steps in 10 trials, and went on to relax 4. The search was for the whole molecule, and didn't look for its reactions, whose products may lie much lower. Starts were put in contact, so a barrier may lie between the gas and a structure here.", "known_errors": "Against 16 measured energies of NH₃ and small organic molecules on Cu, Ag, Au and Pt, r²SCAN+rVV10 failed our check. It missed them by 0.22 eV on average (31% of their mean), always binding too strongly, and changes between like cases by 0.22 eV (42%). The other methods' errors in the energies were 11% in rev-vdW-DF2, 34% in vdW-DF2 and 55% in RPBE (4 cases). None of those adsorbates had B or F. Against the RPA on its own structures, on Cu, Ru, Mo and TiN, r²SCAN+rVV10 bound molecules more strongly by 0.42 eV on average (44%, in 38 cases), and atoms and radicals by 0.45 eV (12%, in 17). rev-vdW-DF2 did so by 21% and 13%. In 70 random cases, two searches that were at least as thorough as this one differed by over 0.05 eV in five (by up to 1.2 eV, or about 50%), and in a sixth only one of them found a minimum with the molecule whole. So a lower structure is missed in a few per cent or more. In 25 cases, 1.3 to 2 times the area moved the energy by 0.02 eV on average (1%), and 0.19 at most. On ten metallic faces two more held layers moved CO's and O's energies by 0.06 eV on average (2%), and by 0.13 at most.", "adsorption_energy_eV": {"r²SCAN+rVV10": -0.29, "rev-vdW-DF2": -0.17, "vdW-DF2": -0.18}, "agreement": "The 3 functionals agree on the sign. They span 0.12 eV, or 41% of r²SCAN+rVV10's value.", "in_r²SCAN+rVV10": {"geometry": {"about": "A bond here is a distance within 0.4 Å of the sum of two covalent radii, or 0.3 Å with H.", "binding": "No atom of it is within bonding distance of the surface, and it has no ordinary hydrogen bond.", "pair_that_comes_nearest_to_a_bond_ang": {"adsorbate F to surface Cu": 3.02}, "height_of_its_lowest_B_over_the_outermost_Cu_ang": 3.0, "its_most_changed_bonds_free_and_adsorbed_ang": {"B–F": [[1.311, 1.316], [1.311, 1.315], [1.311, 1.314]]}, "largest_move_in_the_slab_but_for_H_ang": {"Cu": 0.0}, "shortest_distance_to_its_periodic_images_ang": 7.8}, "parts_of_the_energy_eV": {"straining_the_slab": 0.0, "straining_the_adsorbate": 0.01, "joining_the_two_in_those_shapes": -0.3}, "rVV10's_term_within_the_whole_eV": -0.16, "bader_charges_e": {"net_on_the_adsorbate's_atoms": -0.07}, "dipole_of_the_free_adsorbate_debye": 0.0, "work_function_clean_and_covered_eV": [4.66, 4.58], "d_band_centre_of_the_clean_site_from_the_fermi_level_eV": {"Cu": -2.5}, "vibrations": {"about": "Harmonic and unscaled. The slab is fixed. Modes against the surface are rough, and those under 100 cm⁻¹ aren't listed.", "free_per_cm": [1465, 1461, 886, 684, 477, 476], "adsorbed_per_cm": [1431, 1426, 871, 619, 467, 467], "change_of_zero_point_energy_on_adsorption_eV": 0.0}, "structure": {"about": "In Å, from the slab's nearest atom, with z along the outward normal.", "cell_ang": [[10.07, 0.0, 0.0], [0.0, 10.07, 0.0], [0.0, 0.0, 22.0]], "adsorbate": ["B 1.21 -0.91 3.00", "F 2.38 -0.31 3.02", "F 0.11 -0.20 3.01", "F 1.15 -2.22 3.06"], "nearest_atoms_of_the_slab": ["Cu 0.00 0.00 0.00", "Cu 2.52 0.00 0.00", "Cu 0.00 -2.51 0.00", "Cu 2.52 -2.52 0.00", "Cu -2.52 0.00 0.00", "Cu 5.04 0.00 0.00", "Cu 0.00 2.52 0.00", "Cu 2.52 2.52 0.00", "Cu 0.00 -5.03 0.00", "Cu 2.52 -5.03 0.00"]}}, "as_the_other_functionals_relaxed_it": {"rev-vdW-DF2": {"lattice_longer_by_percent": 1.3, "distance_from_its_F_to_Cu_ang": 3.29}, "vdW-DF2": {"lattice_longer_by_percent": 5.4, "distance_from_its_F_to_Cu_ang": 3.41}}, "orbital_levels_from_the_vacuum_eV": {"about": "An empty level within 1.2 eV of the vacuum is left out.", "r²SCAN+rVV10": {"free_adsorbate": {"highest_filled": -10.54}}}, "runs_below": "They are those on the slab with its adsorbate, and any that ran out of memory. The references' had like inputs, and are left out with their warnings. The first steps were stopped after six on purpose, which the DFT code can call a failure.", "run_times": ["relaxations with a learned potential, and not DFT (68 atoms): 17 s on one shared H100.", "search for poses with the learned potential PET-MAD-S 1.6.0 and D3 (68 atoms): 592 s on 16 vCPUs (AMD EPYC).", "r²SCAN+rVV10 first steps from several poses in the DFT code, 3 runs (68 atoms): 481 to 766 s each on 8 vCPUs (AMD EPYC, Intel Xeon).", "r²SCAN+rVV10 relaxation, 4 runs (68 atoms): 68 to 222 s each on 8 vCPUs (AMD EPYC).", "r²SCAN+rVV10 forces at displaced structures, for vibrations, in the DFT code (68 atoms): 1,188 s on 8 vCPUs (AMD EPYC).", "r²SCAN+rVV10 single point (68 atoms): 437 s on 16 vCPUs (AMD EPYC).", "rev-vdW-DF2 relaxation (68 atoms): 179 s on 8 vCPUs (Intel Xeon).", "rev-vdW-DF2 single point (68 atoms): 73 s on 16 vCPUs (AMD EPYC).", "vdW-DF2 relaxation (68 atoms): 352 s on 8 vCPUs (Intel Xeon).", "vdW-DF2 single point (68 atoms): 240 s on 16 vCPUs (AMD EPYC)."]}